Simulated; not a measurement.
{"formula": "LaY3Se4", "space_group": "P6_3/mmc", "property": "band gap", "method": {"name": "HSE06, without phonons or spin–orbit coupling", "program": "dft", "known_error": "In our tests HSE06 closed several narrow gaps, of up to 0.3 eV, and an optical one of 0.75 eV. A zero can also be false where the real crystal has a lower symmetry."}, "notes": ["The calculation keeps the crystal's symmetry, so it could miss a gap that needs orbitals or charges to order, or atoms to pair."], "structure": {"cell": {"a": 4.081, "c": 27.47}, "sites": [["La", "2c", "1/3", "2/3", 0.25], ["Y", "2a", 0, 0, 0], ["Y", "4f", "1/3", "2/3", 0.6201], ["Se", "4e", 0, 0, 0.1793], ["Se", "4f", "1/3", "2/3", 0.06]], "relaxed_in": "r²SCAN+rVV10", "starting_structure": "a calculated one from the Alexandria database"}, "values": {"band_gap_eV": 0.0}, "ground_state": {"method": "r²SCAN+rVV10", "program": "dft", "energy_above_hull_meV_per_atom": 8, "band_gap_eV": 0.0, "magnetic_order": "none"}, "run_times": {"this_property": ["HSE06 single point with band energies (16 atoms, 49 k-points, bands at 10 k-points): 37 s on 16 vCPUs (AMD EPYC)."]}}